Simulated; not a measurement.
{"material": "amorphous Ti₅₁Bi₃₉Si₁₀ oxide", "family": "optical oxide films and glasses", "design": {"base": "Ti", "second": "Bi", "second_percent": 39, "third": "Si", "third_percent": 10, "fourth": null, "fourth_percent": 0}, "nominal_atomic_percent": {"Bi": 13.9, "O": 64.35, "Si": 3.57, "Ti": 18.18}, "method": "One cell of this glass, which learned potentials quenched from the melt and DFT then relaxed. One cell's values scatter about the glass's. Springs kept the hot anions from pairing. So fast a quench leaves more disorder than a real glass has, and the composition may really crystallise or unmix. VASP then calculated the cells in r²SCAN+rVV10 at one k-point, without spin. A cell counts as relaxed if no force is over 0.15 eV/Å. A learned potential proposes how the ions follow a strain or a field, and directions in which it slides are pinned. That can leave one cell's modulus a fifth too high. The moduli are Voigt's averages, an upper bound. Neighbours are counted within 1.32 times the cation's usual distance to its three nearest anions, and their means are over the cations. The mean bond length averages each kind of bond's median. The formation energy is from the elements' crystals and molecules, whose runs had their own cutoff and k-meshes, with no correction. The electrons' responses are plain r²SCAN's. ε∞ and the Born charges are from our DFT code, by perturbation theory on a 3×3×3 mesh, and the ions' part of κ from its r²SCAN+rVV10 forces at one k-point. For the charges and the ions' part, our DFT code first relaxed each cell's atoms and volume again, in r²SCAN+rVV10. ε∞, the other values and any relaxed structure shown are of the cells as VASP had relaxed them. The spectrum is VASP's, of independent electrons on a 2×2×2 mesh, with the empty bands raised by HSE06's shift. Tauc's line is fitted where α is 30,000 to 200,000 per cm, and no gap is given where it ends well below the cells' lowest transitions. The index is at 633 nm, from our DFT code's ε∞, with that spectrum's dispersion.", "check_against_measurements": {"summary": "Against measurements on dense films and bulk glasses of oxides and oxynitrides, this method's mean error, and its root-mean-square error in a change, were: density 1% low and 5% (45 cases); Young's modulus 18% low and 21% (29 cases); index 1% high and 3% (34 cases); dielectric constant κ 3% low and 37% (76 cases); Tauc gap 13% low and 23% (31 cases, and 1 with no value). Over amorphous materials of all sorts, they were 1% high and 2% for 50 bond lengths, and 1% high and 13% for 53 coordination numbers. No formation energy or thermal conductivity was compared. Those cases had ε∞, the Born charges and the forces from VASP, so the index and κ with our DFT code's haven't been compared with measurements.", "properties": {"density": {"bar": "met", "least_change_taken_as_resolved": "12%"}, "Young's modulus": {"bar": "missed, with an error in a change of 21% (23% among films), against a bar of 11% and 64% for predicting no change", "least_change_taken_as_resolved": "26%"}, "refractive index": {"bar": "missed, with an error in a change of 4.1% among films, against a bar of 3.5% and 19% for predicting no change", "least_change_taken_as_resolved": "7%"}, "dielectric constant κ": {"bar": "missed, with an error in a change of 37% (45% among films), against a bar of 15% and 90% for predicting no change", "least_change_taken_as_resolved": "57%"}, "Tauc gap": {"bar": "missed, with an error in a change of 23%, against a bar of 9% and 39% for predicting no change", "least_change_taken_as_resolved": "26%"}, "mean bond length": {"bar": "missed, with an error in a change of 2.7% among films, against a bar of 2% and 22% for predicting no change", "least_change_taken_as_resolved": "4%"}, "mean coordination number": {"bar": "missed, with an error in a change of 13% (15% among films), against a bar of 10% and 69% for predicting no change", "least_change_taken_as_resolved": "17%"}}}, "atoms_in_the_cell": {"Bi": 14, "O": 65, "Si": 3, "Ti": 19}, "density_g_per_cm3": 5.819, "youngs_modulus_gpa": 71.41, "mean_coordination": 5.333, "mean_bond_length_angstrom": 2.046, "formation_energy_ev_per_atom": -2.602, "static_dielectric_constant": 26.049, "refractive_index": 2.3, "tauc_gap_ev": 3.771, "bulk_modulus_gpa": 50.179, "shear_modulus_gpa": 28.274, "electronic_dielectric_constant": 4.984, "hse06_gap_between_levels_at_gamma_ev": 3.83, "failures": [], "structure_from_the_learned_potential": {"cubic_cell_side_angstrom": 11.223, "positions_angstrom": {"Bi": [[3.773, 7.834, 3.553], [0.487, 2.277, 1.801], [2.251, 11.152, 10.525], [3.431, 1.574, 5.652], [7.173, 8.939, 2.482], [10.401, 10.209, 1.595], [10.038, 1.816, 9.842], [8.67, 10.015, 7.712], [9.062, 5.013, 7.498], [3.189, 3.713, 11.024], [5.505, 4.753, 8.359], [7.82, 1.872, 1.826], [10.819, 7.789, 5.462], [6.761, 7.84, 6.192]], "O": [[8.831, 2.908, 7.482], [11.199, 5.091, 3.283], [4.475, 3.901, 6.129], [1.65, 4.654, 0.979], [8.278, 2.316, 10.902], [3.303, 7.237, 0.181], [2.882, 0.059, 7.904], [2.184, 8.379, 5.164], [5.487, 0.181, 9.112], [7.997, 0.373, 5.7], [10.979, 3.327, 11.161], [6.48, 9.811, 6.981], [10.278, 0.688, 6.871], [7.628, 7.819, 8.343], [11.215, 5.66, 9.451], [8.792, 8.377, 5.899], [1.263, 1.968, 7.029], [1.41, 9.763, 0.823], [3.813, 8.638, 7.664], [8.289, 5.239, 3.011], [9.685, 2.789, 2.537], [0.917, 7.299, 7.54], [6.072, 7.021, 2.737], [9.192, 5.178, 0.189], [5.947, 0.29, 3.415], [5.724, 2.848, 9.176], [9.454, 5.349, 5.415], [5.697, 4.239, 3.739], [4.19, 6.673, 5.579], [4.035, 9.632, 10.0], [1.682, 8.371, 9.867], [9.969, 8.704, 9.287], [11.061, 9.195, 3.851], [8.202, 0.618, 8.953], [2.961, 5.502, 3.415], [3.956, 0.23, 0.776], [3.455, 1.432, 3.469], [6.384, 0.765, 0.202], [3.068, 6.403, 8.54], [1.928, 3.488, 5.083], [10.608, 2.791, 5.186], [6.827, 9.387, 10.383], [1.887, 7.616, 2.471], [7.416, 4.998, 9.419], [8.085, 3.053, 4.775], [3.143, 9.993, 3.226], [5.445, 9.595, 1.565], [8.538, 11.153, 2.137], [0.494, 10.782, 8.912], [0.195, 4.303, 7.18], [7.568, 7.068, 11.025], [1.643, 11.199, 5.399], [6.382, 9.216, 4.426], [6.598, 4.79, 0.767], [2.107, 2.012, 0.067], [5.427, 7.211, 9.56], [2.135, 5.615, 6.374], [2.227, 4.075, 9.223], [10.802, 0.754, 0.398], [0.032, 9.503, 6.812], [0.492, 0.172, 2.812], [5.819, 1.806, 5.596], [6.914, 4.728, 6.715], [0.297, 6.74, 0.857], [4.55, 10.865, 5.969]], "Si": [[0.689, 3.174, 6.104], [6.901, 7.89, 9.788], [7.68, 5.437, 10.952]], "Ti": [[9.563, 4.271, 3.942], [6.322, 3.5, 5.311], [1.402, 5.379, 8.255], [1.386, 5.782, 2.432], [10.956, 5.15, 11.138], [2.791, 7.453, 6.65], [6.765, 1.453, 9.736], [3.642, 7.755, 9.651], [0.311, 8.827, 8.635], [9.102, 1.854, 6.037], [6.579, 5.321, 2.551], [0.782, 0.125, 7.151], [1.658, 7.986, 0.532], [4.433, 10.431, 7.855], [3.285, 4.916, 5.195], [4.277, 0.111, 2.587], [5.433, 10.435, 11.055], [6.281, 11.085, 5.214], [1.389, 10.196, 3.95]]}}, "structure_relaxed_by_dft": {"cubic_cell_side_angstrom": 11.227, "positions_angstrom": {"Bi": [[3.81, 7.83, 3.544], [0.475, 2.251, 1.778], [2.229, 11.114, 10.512], [3.42, 1.574, 5.629], [7.201, 8.988, 2.517], [10.428, 10.172, 1.626], [10.005, 1.781, 9.828], [8.653, 10.095, 7.643], [9.063, 5.072, 7.518], [3.227, 3.666, 10.988], [5.486, 4.811, 8.339], [7.801, 1.854, 1.846], [10.808, 7.787, 5.473], [6.735, 7.844, 6.218]], "O": [[8.879, 2.944, 7.539], [11.217, 5.053, 3.279], [4.51, 3.95, 6.148], [1.656, 4.64, 0.959], [8.243, 2.32, 10.914], [3.314, 7.204, 0.143], [2.822, 0.001, 7.936], [2.181, 8.398, 5.154], [5.422, 0.242, 9.139], [8.003, 0.357, 5.779], [10.985, 3.309, 11.119], [6.456, 9.843, 7.016], [10.265, 0.711, 6.932], [7.648, 7.794, 8.321], [0.041, 5.67, 9.456], [8.769, 8.421, 5.86], [1.24, 1.962, 7.054], [1.384, 9.72, 0.837], [3.836, 8.641, 7.646], [8.318, 5.234, 3.004], [9.68, 2.772, 2.558], [0.932, 7.318, 7.524], [6.096, 7.021, 2.762], [9.215, 5.177, 0.171], [5.944, 0.296, 3.44], [5.591, 2.913, 9.279], [9.483, 5.357, 5.411], [5.729, 4.226, 3.729], [4.201, 6.691, 5.567], [4.057, 9.629, 9.98], [1.709, 8.386, 9.857], [9.995, 8.624, 9.313], [11.079, 9.178, 3.834], [8.103, 0.677, 8.905], [2.984, 5.491, 3.412], [3.933, 0.198, 0.766], [3.451, 1.433, 3.436], [6.367, 0.782, 0.214], [3.093, 6.409, 8.508], [1.937, 3.499, 5.106], [10.61, 2.788, 5.208], [6.818, 9.394, 10.353], [1.932, 7.582, 2.442], [7.431, 4.97, 9.407], [8.104, 3.04, 4.812], [3.151, 9.999, 3.244], [5.456, 9.633, 1.575], [8.504, 11.108, 2.148], [0.438, 10.778, 8.941], [0.211, 4.326, 7.177], [7.578, 7.06, 11.008], [1.643, 11.221, 5.417], [6.36, 9.249, 4.462], [6.614, 4.793, 0.765], [2.088, 1.985, 0.018], [5.444, 7.2, 9.536], [2.136, 5.645, 6.352], [2.293, 4.067, 9.156], [10.781, 0.73, 0.412], [0.009, 9.529, 6.81], [0.521, 0.161, 2.828], [5.827, 1.821, 5.612], [6.95, 4.752, 6.701], [0.295, 6.727, 0.869], [4.533, 10.895, 5.999]], "Si": [[0.69, 3.176, 6.12], [6.921, 7.889, 9.77], [7.7, 5.427, 10.941]], "Ti": [[9.584, 4.262, 3.95], [6.34, 3.52, 5.315], [1.425, 5.386, 8.238], [1.403, 5.752, 2.422], [10.986, 5.134, 11.132], [2.792, 7.473, 6.634], [6.716, 1.524, 9.762], [3.656, 7.754, 9.636], [0.303, 8.817, 8.644], [9.103, 1.884, 6.091], [6.609, 5.327, 2.55], [0.789, 0.118, 7.186], [1.657, 7.947, 0.517], [4.424, 10.438, 7.889], [3.298, 4.93, 5.195], [4.285, 0.094, 2.572], [5.438, 10.45, 11.045], [6.269, 11.109, 5.251], [1.404, 10.193, 3.975]]}}, "run_times": ["r²SCAN response to a field in our DFT code, 8 runs (98 to 101 atoms): 32 to 36 s each on one H100.", "r²SCAN+rVV10 relaxation in our DFT code, 4 runs (98 to 101 atoms): 59 to 121 s each on 8 vCPUs (AMD EPYC, Intel Xeon).", "r²SCAN+rVV10 force constants in our DFT code, along moves proposed by the learned potential PET-MAD-S 1.6, 4 runs (98 to 101 atoms): 202 to 505 s each on 8 vCPUs (AMD EPYC, Intel Xeon)."]}